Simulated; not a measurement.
{"property": "charge levels of a point defect", "host": "4H-SiC", "formula": "SiC", "space_group": "P6_3mc", "defect": "O on a site of C", "symbol": "O_C", "method": "The defects' values and the gaps are calculated by DFT, and not measured. The main ones are the hybrid HSE06's, with r²SCAN's beside them where those were obtained. The program is the DFT code, a plane-wave PAW code, at 420 eV, with one mean-value k-point in each supercell. In every functional the cell is held at r²SCAN's lattice, and the host's sites and the distances between them are r²SCAN's. At each charge r²SCAN relaxed many starts in the small cell (sites, bonds made or broken, spins and random moves), and the best of those in the main cell. HSE06 then relaxed the best few at the charges that might be stable, with further starts where a carrier might settle on one atom. In the main cell the lowest states' energies add r²SCAN's change from that k-point to a 2×2×2 mesh. Charged cells have Kumagai and Oba's correction (Phys. Rev. B 89, 195205), by our own code, with the static permittivity. Band edges are the perfect crystal's in the same functional, a hybrid's from a coarse mesh plus r²SCAN's change to a fine one, and they aren't shifted to the measured gap. As a check of the size, r²SCAN's lowest structures were relaxed again in the large cell. There is no spin–orbit coupling, dispersion term or vibrational energy. Each run's spin is collinear and fixed. Open shells with no net spin were tried only on dangling bonds in a covalent crystal, or where some moments had turned over by themselves. Holes on separate anions were mostly tried only with parallel spins, so their net spin is undecided.", "known_error": "Against 60 measured levels of pairs, most of them in Si and none a deep one in an oxide, this method's HSE06 missed by 0.09 eV on average and by at most 0.42, so close levels or spins may be in the wrong order, and 14 of the 60 came out metastable or at or beyond a band's edge. Against 18 measured binding energies HSE06 missed by 0.21 eV on average and by at most 0.74, nearly always binding too strongly. Other functionals' values weren't checked against measurements. Levels in wide-gap oxides and nitrides are probably less sure, since they move with the share of exact exchange. The large cell moved about 95% of r²SCAN's levels and bindings by 0.09 eV or less, though it tends to move a layered host's further. Searching 61 defects again, with three times the random moves, found a lower state in HSE06 for 5 of them, by 0.2 to 0.5 eV, and at 7 of 183 stable charges.", "definitions": "Each charge has the lowest sites, shape and spin that were found for it, so a level may join states on unlike sites. Levels are thermodynamic. Stable charges, structures and unlabelled values are HSE06's. A level at or just beyond an edge is of a localised state, and may lie inside the real gap, above all where HSE06's is too narrow. Another functional's values are for the same charges, from its own valence band, and may lie outside its own gap. They're left out where no such state was obtained in it, or its lowest isn't counted. A state isn't counted if a carrier has over 30% of its weight spread on the far half of the atoms, so shallow, hydrogen-like levels are missing, and such a donor or acceptor shows as charged across the gap. Nor is one in which the host breaks down at an extreme charge, by joining its anions with more holes than the parts bring or by further atoms leaving their sites, though most that have a milder charge's shape do count, as do most pairs with v_O at +2. Such states weren't searched in full. A state's energy is its cell's less the perfect cell's, with its electrons exchanged at the valence band's top and no reservoir for its atoms. Its nearest atoms are in Å from its middle. An atom's moment is the spin in its share of the cell, which can be a neighbour's dangling bond's. A small v is a vacancy.", "notes_with_values_in_HSE06_unless_they_name_another_method": [], "band_gap_eV": {"HSE06": 3.14, "r2SCAN": 2.6}, "stable_charges_in_HSE06": [2, 1, 0], "charge_transition_levels": [{"transition": "(+2/+1)", "above_valence_band_eV": {"HSE06": 2.12, "r2SCAN": 1.69, "r2SCAN_in_the_large_cell": 1.68}, "below_conduction_band_in_HSE06_eV": 1.02}, {"transition": "(+1/0)", "above_valence_band_eV": {"HSE06": 2.33, "r2SCAN": 1.97, "r2SCAN_in_the_large_cell": 1.96}, "below_conduction_band_in_HSE06_eV": 0.81}], "states": [{"method": "HSE06, with r²SCAN's change to the finer mesh in its energy", "charge": 2, "stable_for_fermi_levels_eV": [0.0, 2.12], "net_spin_μB": 0, "structure": "One O lies on a 4-fold site of C, with 4 Si at 1.99 to 2.02 Å.", "energy_eV": {"HSE06": -317.879}, "of_which_Kumagai_Oba_correction_eV": 0.668, "nearest_atoms": ["O 0.00 0.00 0.00", "Si -1.63 0.94 0.66", "Si 1.63 0.94 0.66", "Si 0.00 -1.89 0.66", "Si 0.00 0.00 -2.02"], "next_state_found": {"method": "HSE06, with r²SCAN's change to the finer mesh in its energy", "higher_by_eV": {"HSE06": 0.1}, "net_spin_μB": 0, "structure": "One O lies on a 4-fold site of C, with 4 Si at 1.99 to 2.06 Å."}}, {"method": "HSE06, with r²SCAN's change to the finer mesh in its energy", "charge": 1, "stable_for_fermi_levels_eV": [2.12, 2.33], "net_spin_μB": 1, "structure": "One O lies 0.44 Å from a 4-fold site of C, with 3 Si at 1.83 to 1.85 Å. Its largest moments, in μB, are 0.43 on Si and 0.11 on O.", "energy_eV": {"HSE06": -315.763}, "of_which_Kumagai_Oba_correction_eV": 0.169, "nearest_atoms": ["O 0.00 0.00 0.00", "Si -0.30 0.17 -1.80", "Si -0.31 -1.64 0.78", "Si 1.27 1.09 0.78", "Si -2.11 1.22 0.90"], "next_state_found": {"method": "HSE06, with r²SCAN's change to the finer mesh in its energy", "higher_by_eV": {"HSE06": 0.02}, "net_spin_μB": 1, "structure": "One O lies 0.36 Å from a 4-fold site of C, with 3 Si at 1.85 to 1.86 Å. Its largest moments, in μB, are 0.38 on Si and 0.11 on O."}}, {"method": "HSE06, with r²SCAN's change to the finer mesh in its energy", "charge": 0, "stable_for_fermi_levels_eV": [2.33, 3.14], "net_spin_μB": 0, "structure": "One O lies 0.71 Å from a 4-fold site of C, with 2 Si at 1.67 to 1.68 Å.", "energy_eV": {"HSE06": -313.429}, "of_which_Kumagai_Oba_correction_eV": 0, "nearest_atoms": ["O 0.00 0.00 0.00", "Si -1.17 0.69 0.97", "Si 0.39 -0.21 -1.62", "Si 0.70 -1.96 1.15", "Si 2.08 0.41 1.15"], "next_state_found": {"method": "HSE06, with r²SCAN's change to the finer mesh in its energy", "higher_by_eV": {"HSE06": 0.1}, "net_spin_μB": 0, "structure": "One O lies 0.72 Å from a 4-fold site of C, with 2 Si at 1.67 Å."}}, {"method": "HSE06, with r²SCAN's change to the finer mesh in its energy", "charge": -1, "stable_for_fermi_levels_eV": null, "net_spin_μB": 1, "structure": "One O lies 0.31 Å from a 4-fold site of C, with 3 Si at 1.85 to 1.87 Å. Of the host's other atoms, these have drawn together: Si–Si from 3.08 to 2.53 Å, Si–Si from 3.08 to 2.53 Å and Si–Si from 3.08 to 2.53 Å. No atom near it has a moment of 0.1 μB.", "energy_eV": {"HSE06": -309.793}, "of_which_Kumagai_Oba_correction_eV": 0.131}, {"method": "HSE06, with r²SCAN's change to the finer mesh in its energy", "charge": -2, "stable_for_fermi_levels_eV": null, "net_spin_μB": 0, "structure": "One O lies 0.38 Å from a 4-fold site of C, with 2 Si at 1.69 Å. Of the host's other atoms, these have drawn together: Si–Si from 3.08 to 2.52 Å, Si–Si from 3.08 to 2.53 Å, Si–Si from 3.08 to 2.53 Å, Si–Si from 3.08 to 2.53 Å and Si–Si from 3.08 to 2.54 Å, and 1 more pairs.", "energy_eV": {"HSE06": -306.547}, "of_which_Kumagai_Oba_correction_eV": 0.483}], "search": {"charges_tried": [-2, -1, 0, 1, 2, 3, 4], "r2SCAN_relaxations_in_the_small_cell": 363, "r2SCAN_relaxations_in_the_main_cell": 32, "HSE06_relaxations": 17}, "host_crystal": {"lattice": "relaxed in r²SCAN", "primitive_cell_Å": ["3.0775 0.0000 0.0000", "-1.5388 2.6652 0.0000", "0.0000 0.0000 10.0765"], "atoms_Å": ["Si 0.0000 0.0000 10.0762", "Si 0.0000 0.0000 5.0380", "Si 0.0000 1.7768 2.5194", "Si 1.5388 0.8884 7.5577", "C 0.0000 0.0000 1.8885", "C 0.0000 0.0000 6.9268", "C 0.0000 1.7768 4.4143", "C 1.5388 0.8884 9.4526"], "static_permittivity_in_r2SCAN_xx_yy_zz": [9.7, 9.7, 10.4], "supercells": {"small": {"atoms": 96, "nearest_image_Å": 10.7}, "main": {"atoms": 160, "nearest_image_Å": 12.3, "matrix": [[0, 4, 0], [2, -1, -1], [-5, -2, 0]], "k_point": [0.188, 0.145, 0.25]}, "large": {"atoms": 320, "nearest_image_Å": 15.9}}}, "run_times": ["search of many r²SCAN relaxations, four at a time, in the small cell, 7 runs (96 atoms): 304 to 962 s each on 16 vCPUs (AMD EPYC).", "r²SCAN relaxation, in the main cell, 33 runs: 28 to 188 s each on 8 vCPUs (AMD EPYC).", "HSE06 band edges, in the primitive cell (8 atoms): 8 s on 32 vCPUs (AMD EPYC).", "r²SCAN band edges, in the primitive cell, 2 runs (8 atoms): 6 to 10 s each on 32 vCPUs (AMD EPYC).", "HSE06 relaxation, in the main cell, 18 runs: 5 to 12 s each on one H100.", "r²SCAN single point, in the main cell on 2×2×2 k-points, 21 runs: 33 to 94 s each on 16 vCPUs (AMD EPYC).", "r²SCAN single point, in the main cell, 10 runs: 22 to 51 s each on 8 vCPUs (AMD EPYC).", "r²SCAN relaxation, in the large cell: 31 s on 32 vCPUs (AMD EPYC).", "r²SCAN relaxation, in the large cell, 5 runs: 4 to 7 s each on one H100."]}